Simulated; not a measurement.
{"formula": "RbZn(HSeO3)2Cl", "space_group": "P2/c", "property": "band gap", "method": {"name": "HSE06, without phonons or spin–orbit coupling, but for the values that name the coupling", "program": "dft"}, "notes": ["Coordinates of k are in the reciprocal axes of the conventional cell."], "structure": {"cell": {"a": 6.426, "b": 6.157, "c": 10.733, "beta": 103.28}, "sites": [["Rb", "2e", 0, 0.1628, 0.25], ["Zn", "2f", 0.5, 0.5605, 0.25], ["H", "4g", 0.0687, 0.341, 0.589], ["Se", "4g", 0.2954, 0.311, 0.9886], ["Cl", "2f", 0.5, 0.9338, 0.25], ["O", "4g", 0.0326, 0.2155, 0.926], ["O", "4g", 0.2463, 0.4523, 0.1157], ["O", "4g", 0.3135, 0.491, 0.3835]], "relaxed_in": "r²SCAN", "starting_structure": "a measured one from the Crystallography Open Database"}, "values": {"band_gap_eV": 5.9, "gap_type": "indirect", "valence_top_at": "zone-boundary point k = (0, 0.5, 0)", "conduction_bottom_at": "Γ", "least_direct_gap_eV": 6.08, "least_direct_gap_at": "Γ", "band_gap_with_spin_orbit_eV": 5.89}, "ground_state": {"method": "r²SCAN", "program": "dft", "energy_above_hull_meV_per_atom": 0, "band_gap_eV": 4.93, "magnetic_order": "none"}, "notes_on_the_results": {"notes": ["The gap with spin–orbit coupling is HSE06's, less the 0.01 eV that the coupling takes from the gap in r²SCAN on this structure."], "on_the_method": {"known_error": "In our tests on crystals other than halides to which it gave 4 to 6 eV, HSE06 missed 14 measured band gaps by 0.4 eV on average, nearly always too narrow, and 28 edges of absorption by as much, either way."}}, "run_times": {"this_property": ["HSE06 single point with band energies (26 atoms, 12 k-points, bands at 7 k-points): 40 s on 16 vCPUs (AMD EPYC).", "r²SCAN+SOC single point with band energies (26 atoms, 24 k-points, with a search for the band edges over many further k-points): 31 s on 16 vCPUs (AMD EPYC).", "Together these used 19 vCPU-minutes.", "Of these, the runs added for a study of the band edges with spin–orbit coupling (methods run: r²SCAN+SOC) used 8.3 vCPU-minutes.", "A calculation may also rest on runs that weren't added for it."]}}